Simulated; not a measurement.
{"formula": "Sr4Ta2O9", "space_group": "P6_3/m", "property": "point defect", "of": {"defect": "Eu on Sr's site", "site": ["Sr", "2b", 0, 0, 0]}, "method": {"name": "HSE06 supercell at one k-point, with the atoms held where r²SCAN left them after a search in PBEsol, and corrected for its size", "program": "VASP 6.6.1, with our DFT code for the band gap and the permittivities, and pydefect 0.10.1 for the correction", "known_error": "Levels of a 4f shell weren't checked against measurement, but in r²SCAN Eu's lay 1.1 and 2.9 eV nearer the valence band, in two crystals, than an empirical model of spectra puts them."}, "notes": ["Each charge's spin was set by Hund's rule.", "The remaining notes are on the crystal's structure and ground state.", "In a wide-gap oxide of Ti, V, Nb, Ta, Mo or W, the gap in r²SCAN is typically 0 to 15% below the measured edge of absorption, by our tests."], "caution": "Some of these results are doubtful; see the notes after them.", "structure": {"cell": {"a": 5.885, "c": 15.69}, "sites": [["Sr", "2a", 0, 0, 0.25], ["Sr", "2b", 0, 0, 0], ["Sr", "4f", "1/3", "2/3", 0.1375], ["Ta", "4f", "1/3", "2/3", 0.6548], ["O", "6h", 0.4495, 0.04, 0.25], ["O", "12i", 0.0823, 0.3506, 0.6029]], "relaxed_in": "r²SCAN", "starting_structure": "a calculated one from the Alexandria database"}, "values": {"stable_charges": null, "transition_levels": null}, "ground_state": {"method": "r²SCAN", "program": "our DFT code", "energy_above_hull_meV_per_atom": 7, "magnetic_order": "none"}, "notes_on_the_results": {"notes": ["Charges from +3 to −1 were calculated, in a supercell of 90 atoms whose images lie 10.2 Å apart. There, at one mean-value k-point, away from Γ, VASP relaxed 20 defect structures with PBEsol, and then, with r²SCAN, the best at each charge that the defect held. A relaxation stops, often at its first step in the second functional, once it is predicted to gain under 4 meV more in the first or 8 meV in the second, and that gain is counted. One that runs out of steps may have up to 50 meV left. The size correction (after Kumagai and Oba) uses a static permittivity of 15 to 24 by axis. Of two sites it is on the one that is lowest at a charge of +1, by 0.28 eV in PBEsol. Its other charges were started only there, and on another site its levels may differ.", "VASP then ran HSE06 on four of the defect's structures and on the perfect cell, with the atoms held. Those are the states that were stable in r²SCAN or might become so, with any other spin that lay lowest in PBEsol but that neither of the two could hold, and the hybrid hasn't tested any other charge. The valence-band top is the perfect cell's highest level, moved by r²SCAN's step from its k-point to the true top, and the gap of 5.9 eV is HSE06's by our DFT code. These values leave out spin–orbit coupling, which narrows the ground state's gap by 0.03 eV.", "Its levels in HSE06 aren't settled, since not every run finished soundly.", "Counting from the valence-band top, the study from r²SCAN's energies, in the same gap, has (+1/0) at 3.42 eV; (0/−1) at 5.40 eV.", "These further numbers aren't settled. By HSE06's own states, at 0 and −1, (0/−1) lies 0.38 eV below the conduction-band bottom.", "The remaining notes are on the crystal's structure and ground state.", "The crystal lies 7 meV per atom above another structure of this formula, one from Alexandria in space group P2_1/c."]}, "run_times": {"this_property": ["Our DFT code, HSE06 single point with band energies (30 atoms, 32 k-points, bands at 2 k-points): 2.7 min on 16 vCPUs (AMD EPYC).", "Our DFT code, r²SCAN single point with band energies (30 atoms, 50 k-points, bands at 4 k-points): 17 s on 4 vCPUs (AMD EPYC).", "Our DFT code, r²SCAN DFPT Γ-point phonons, permittivity and Born charges with their ground state (30 atoms, 32 k-points, further k-points of its own for the field's response): 62 s on 16 vCPUs (AMD EPYC).", "pydefect, finite-size charge corrections, 21 runs: 2 to 3 s each on 4 vCPUs, summing to 52 s.", "Its runs, timed or not, include those on the perfect crystal, and the semilocal search for the defect's structures."]}}